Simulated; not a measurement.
{"formula": "LaMg11Pd", "space_group": "C2/m", "property": "optical response and colour of a metal", "method": {"name": "r²SCAN", "program": "dft", "known_error": "In our tests on 21 metals, its reflectance near 633 nm missed the measured one by 4 percentage points in the median, but by 19 to 28 in copper, TiN and AuAl₂, and in an earlier test by 38 in VN."}, "notes": ["The spectrum is that of independent particles, without local fields or spin–orbit coupling. The free electrons' damping isn't calculated, but taken as 0.1 eV. The transitions between bands are smeared by 0.1 eV, and their lifetimes, which would smooth peaks and dips, are left out.", "A reflectance is a flat surface's at normal incidence, and the colour is that of its mirror reflection in daylight. They and ε are means over polarisations. The film is free-standing and has that mean ε, and the sunlight is AM1.5G. The sphere is far smaller than the wavelength, and a value for a range is a mean over photon energy. The dip is the lowest clear local minimum from 390 to 750 nm, and its place is only rough.", "r²SCAN misplaces the f levels of La, so the transitions from or to them are unreliable.", "The lowest plasmon is taken as the first energy at which ε₁ rises through zero with an ε₂ under 2, or under 5 if that zero is sharp. The strongest peak of energy loss can lie far higher. Over 8 eV ε₁ often grazes zero, so the plasmon can be many eV wide, and another zero could have counted. Its energy hasn't been tested against measurement."], "structure": {"cell": {"a": 5.679, "b": 14.441, "c": 7.689, "beta": 110.2}, "sites": [["La", "2a", 0, 0, 0], ["Mg", "2c", 0, 0, 0.5], ["Mg", "4e", 0.25, 0.25, 0], ["Mg", "8j", 0.0973, 0.3965, 0.224], ["Mg", "8j", 0.1883, 0.1701, 0.3609], ["Pd", "2d", 0, 0.5, 0.5]], "relaxed_in": "r²SCAN", "starting_structure": "a calculated one from the Alexandria database"}, "values": {"unscreened_plasma_energy_of_free_electrons_eV": 3.92, "least_unscreened_plasma_energy_over_polarisations_eV": 3.4, "polarisation_of_plasmon_and_onset": "in the direction in which the crystal conducts best", "lowest_plasmon_eV": 11.1, "interband_onset_eV": null, "reflectance_percent": {"450 nm": 67, "550 nm": 72, "633 nm": 75, "650 nm": 75}, "permittivity_at_633_nm": {"ε1": -19, "ε2": 17}, "dip_in_reflectance": {"wavelength_nm": 460, "reflectance_percent": 67}, "interband_ε2": {"0.5 eV": 119, "0.75 eV": 70, "1 eV": 43, "1.25 eV": 36, "1.5 eV": 31, "2 eV": 16, "3 eV": 9.4, "5 eV": 2.1}, "plasmonic_quality_−ε1/ε2_at_633_nm": 1.1, "colour_CIELAB": {"L*": 88, "a*": 1, "b*": 4, "C*": 4}, "sunlight_absorbed_by_an_opaque_piece_percent": 26, "daylight_through_a_10_nm_film_percent": 26, "width_of_hyperbolic_range_eV": 0.0, "absorption_of_a_small_sphere_in_water_um2_per_um3": {"400 to 700 nm": 15, "700 to 1350 nm": 3.4}, "mean_interband_ε2_from_800_to_2500_nm": 54}, "ground_state": {"method": "r²SCAN", "program": "dft", "energy_above_hull_meV_per_atom": 14, "magnetic_order": "none"}, "notes_on_the_results": {"notes": ["The free electrons' plasma energy is 3.92 eV (4.5 at 4° from a, 3.8 nearly perpendicular to the ab plane and 3.4 along b). The plasmon is given for light polarised in the direction in which the crystal conducts best. With the transitions between bands, the lowest plasmon lies at 11.10 eV, where that polarisation's ε₁ rises through zero and ε₂, with the free electrons' part, is 0.30.", "For light polarised in the direction in which the crystal conducts best, the ε₂ of the transitions between bands is already over 1 at 0.3 eV, the lowest energy that is looked at, so no onset is given. A clear window, in which it stays under 1 just above the plasmon, is looked for only where the plasmon lies under 5 eV.", "At 633 nm, depending on the polarisation, the reflectance runs from 73 to 77%, a contrast of 5 points by the unrounded values.", "The absorption of a small sphere of it in water has no strong, clear peak between 0.5 and 5 eV, but rises to 235 μm² per μm³ by 5 eV. The sphere's plasmon needs ε₁ near −3.5 and a small ε₂."]}, "run_times": {"this_property": ["r²SCAN single point with independent-particle optics (13 atoms, 240 k-points, 101 empty bands, k·p interpolation between the k-points): 27 min on 16 vCPUs (AMD EPYC)."]}}